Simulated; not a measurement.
{"material": "amorphous Sm₀.₆Ta₀.₄O₁.₉ on InP", "family": "amorphous insulators on silicon, germanium and other cubic channels", "design": {"channel": "InP", "host": "Sm", "guest": "Ta", "share": 0.4, "nitrogen": 0}, "what": "one periodic stack of amorphous Sm₀.₆Ta₀.₄O₁.₉ and InP(001), with two interfaces", "formula": "In48Sm28Ta18O99P40", "method": "A stack is periodic, with two abrupt interfaces on InP(001), and has no native oxide, interlayer, hydrogen or fixed charge. Both of the channel's faces end in In. The insulator has just enough extra anions to take the electrons of the faces' cut bonds. The insulator was melted and quenched between the faces by the learned potential PET-MAD, with every mass set to 25 u, under restraints that keep the channel whole, its back bonds free of anions, the anions apart and the film unpolarised. Then r²SCAN relaxed it for up to about eight steps at one k-point, with the channel's inner planes held, and lined up the two sides by the potentials at their atoms. The insulator's edges are medians over 6 cells of the glass alone, which PET-MAD quenched and r²SCAN relaxed. They are from PBE0 with 1/ε∞ of exact exchange, in one snapshot of PET-MAD's zero-point and 300 K vibrations. The channel's edges are HSE06's at r²SCAN's lattice, with the valence edge raised as spin–orbit coupling raises r²SCAN's. The code is our DFT code, but for the channel's lattice and spin–orbit shift and the glass's ε∞, which are VASP's.", "check_against_measurements": {"summary": "This method failed its check, against internal photoemission from one group on 12 channels and photoemission from seven groups on silicon. Between channels, a change in the insulator's conduction edge over the channel's valence edge was 0.68 eV off (root mean square), where 0.5 was allowed and predicting no change gives 0.70. A change of insulator was 0.69 eV off for electrons, against 0.64, and 0.87 for holes, against 0.92. Without silica, both were about twice as far off as predicting no change. Against internal photoemission, the conduction edges of insulators other than silica lay 0.5 eV too low on silicon, on average, and 0.5 eV too high on germanium. Barriers for holes were 0.7 eV too high on average, and Al₂O₃'s and HfO₂'s on silicon 0.9 to 2.3 eV too high. Nine of the alloy channels weren't compared, SiGe among them. The channel's gap, which the barrier for electrons subtracts, is unchecked, as are the density, the permittivity and the bonds.", "properties": {}}, "known_limit": "Where our DFT code holds a lanthanide's 4f shell in the core, it uses pslibrary's PAW files with an added f projector. That projector was set by agreement with VASP, so a repeat in VASP isn't wholly independent.", "caveats": ["The potential feels no long-range field, and it sets where the ions near the interface end up, and so the interface's dipole. Melting eight pairs again in r²SCAN moved their mean barriers by up to 0.7 eV, and the standard errors leave that out.", "A stack has a gap if r²SCAN gives it over 0.3 eV at its one k-point. The others are averaged in, and the mean is unsound if they are the majority.", "The learned potential treated Sm as Y. DFT has Sm with its 4f shell in the core, so the edges leave out any 4f levels.", "By our own rule, a cell is partly crystallised if its cations' strongest Bragg peak is over half a perfect crystal's. Glassy ones have 0.15 to 0.4 of it, and some lie between.", "The hybrid's gaps of these glasses can miss those of real films by about 2 eV either way. Silica's is 9.9 eV against a measured 8.9 (Afanas'ev and Stesmans, 2000)."], "this_stack": {"electron_barrier_ev": 2.398, "hole_barrier_ev": 2.105, "r2scan_gap_at_one_k_point_ev": 1.811}, "mean_of_all_stacks": {"electron_barrier_ev": 2.298, "hole_barrier_ev": 2.203, "percent_with_a_gap": 100.0}, "partly_crystallised": false, "strongest_bragg_peak_of_the_cations": 0.287, "mean_atom_of_the_channel_faces": {"bonds_to_insulator_anions": 2.375, "bonds_to_insulator_cations": 0.125, "bonds_along_the_face": 0.0, "share_with_under_four_bonds": 0.0}, "largest_force_left_ev_angstrom": 0.407, "quench_ps": 13.8, "structure_from_learned_potential": {"lattice_angstrom": [[11.81, 0.0, 0.0], [0.0, 11.81, 0.0], [0.0, 0.0, 31.729]], "sites_fractional": [["In", 0.9998, 0.9877, 0.4601], ["In", 0.2601, 0.2554, 0.4644], ["In", 0.002, 0.4964, 0.4656], ["In", 0.2416, 0.7373, 0.4651], ["In", 0.4673, 0.0199, 0.4682], ["In", 0.7197, 0.1992, 0.4679], ["In", 0.55, 0.5474, 0.4751], ["In", 0.765, 0.7781, 0.4719], ["P", 0.1263, 0.3745, 0.4185], ["P", 0.3725, 0.135, 0.4126], ["P", 0.1352, 0.8751, 0.4163], ["P", 0.3875, 0.6238, 0.425], ["P", 0.6293, 0.3756, 0.4277], ["P", 0.8675, 0.1147, 0.4171], ["P", 0.6178, 0.8824, 0.4224], ["P", 0.8695, 0.6269, 0.4224], ["In", 0.9969, 0.2479, 0.3729], ["In", 0.2521, 0.0022, 0.3696], ["In", 0.9972, 0.7461, 0.3735], ["In", 0.2543, 0.5022, 0.3736], ["In", 0.5087, 0.261, 0.3728], ["In", 0.7411, 0.9914, 0.3714], ["In", 0.5046, 0.7543, 0.3742], ["In", 0.7499, 0.4987, 0.3749], ["P", 0.125, 0.125, 0.3257], ["P", 0.375, 0.375, 0.3257], ["P", 0.125, 0.625, 0.3257], ["P", 0.375, 0.875, 0.3257], ["P", 0.625, 0.125, 0.3257], ["P", 0.875, 0.375, 0.3257], ["P", 0.625, 0.625, 0.3257], ["P", 0.875, 0.875, 0.3257], ["In", 0.0, 0.0, 0.2792], ["In", 0.25, 0.25, 0.2792], ["In", 0.0, 0.5, 0.2792], ["In", 0.25, 0.75, 0.2792], ["In", 0.5, 0.0, 0.2792], ["In", 0.75, 0.25, 0.2792], ["In", 0.5, 0.5, 0.2792], ["In", 0.75, 0.75, 0.2792], ["P", 0.125, 0.375, 0.2326], ["P", 0.375, 0.125, 0.2326], ["P", 0.125, 0.875, 0.2326], ["P", 0.375, 0.625, 0.2326], ["P", 0.625, 0.375, 0.2326], ["P", 0.875, 0.125, 0.2326], ["P", 0.625, 0.875, 0.2326], ["P", 0.875, 0.625, 0.2326], ["In", 0.0, 0.25, 0.1861], ["In", 0.25, 0.0, 0.1861], ["In", 0.0, 0.75, 0.1861], ["In", 0.25, 0.5, 0.1861], ["In", 0.5, 0.25, 0.1861], ["In", 0.75, 0.0, 0.1861], ["In", 0.5, 0.75, 0.1861], ["In", 0.75, 0.5, 0.1861], ["P", 0.125, 0.125, 0.1396], ["P", 0.375, 0.375, 0.1396], ["P", 0.125, 0.625, 0.1396], ["P", 0.375, 0.875, 0.1396], ["P", 0.625, 0.125, 0.1396], ["P", 0.875, 0.375, 0.1396], ["P", 0.625, 0.625, 0.1396], ["P", 0.875, 0.875, 0.1396], ["In", 0.0006, 0.9981, 0.0902], ["In", 0.2434, 0.2551, 0.0948], ["In", 0.9951, 0.5041, 0.0917], ["In", 0.2407, 0.7559, 0.0928], ["In", 0.5015, 0.0015, 0.0945], ["In", 0.755, 0.2474, 0.0904], ["In", 0.4998, 0.5021, 0.0933], ["In", 0.7523, 0.7488, 0.0918], ["P", 0.1142, 0.368, 0.0473], ["P", 0.3757, 0.1314, 0.0526], ["P", 0.1161, 0.8695, 0.0398], ["P", 0.3737, 0.6338, 0.0498], ["P", 0.6255, 0.3753, 0.0446], ["P", 0.8891, 0.1288, 0.0386], ["P", 0.6289, 0.8829, 0.0453], ["P", 0.8845, 0.6399, 0.043], ["In", 0.0377, 0.2254, 0.9858], ["In", 0.2526, 0.0101, 0.0058], ["In", 0.0233, 0.7417, 0.9768], ["In", 0.2517, 0.4966, 0.0087], ["In", 0.4731, 0.2729, 0.0037], ["In", 0.7569, 0.0027, 0.9968], ["In", 0.471, 0.7889, 0.005], ["In", 0.754, 0.5093, 0.0036], ["O", 0.6662, 0.2667, 0.6479], ["Ta", 0.8917, 0.24, 0.7771], ["Sm", 0.7784, 0.98, 0.8015], ["O", 0.8944, 0.9599, 0.6273], ["Sm", 0.7147, 0.6595, 0.5728], ["O", 0.5917, 0.179, 0.8699], ["O", 0.0725, 0.2828, 0.8267], ["O", 0.21, 0.171, 0.8708], ["O", 0.9202, 0.8487, 0.7926], ["O", 0.7338, 0.9138, 0.5184], ["O", 0.3745, 0.9712, 0.8867], ["O", 0.1871, 0.3732, 0.7094], ["O", 0.7359, 0.9838, 0.8735], ["O", 0.9676, 0.1738, 0.9139], ["Sm", 0.4432, 0.0518, 0.7399], ["O", 0.055, 0.5331, 0.7388], ["Ta", 0.0481, 0.1553, 0.8629], ["O", 0.9881, 0.0822, 0.5146], ["Ta", 0.4851, 0.3583, 0.7221], ["O", 0.9882, 0.4094, 0.5224], ["O", 0.3176, 0.4423, 0.5959], ["O", 0.5309, 0.4905, 0.8873], ["Ta", 0.6024, 0.9659, 0.5515], ["O", 0.4354, 0.3506, 0.6674], ["O", 0.8959, 0.6542, 0.5413], ["O", 0.0716, 0.9756, 0.6598], ["O", 0.8336, 0.8794, 0.9543], ["O", 0.2264, 0.815, 0.8449], ["Sm", 0.7745, 0.1796, 0.896], ["O", 0.748, 0.4762, 0.5874], ["Sm", 0.2459, 0.3153, 0.646], ["O", 0.8372, 0.4916, 0.6758], ["O", 0.3514, 0.1377, 0.6799], ["O", 0.5886, 0.3733, 0.8077], ["O", 0.1265, 0.1749, 0.6643], ["O", 0.9375, 0.796, 0.6982], ["O", 0.8578, 0.7802, 0.8703], ["Sm", 0.8877, 0.9581, 0.5541], ["Ta", 0.2195, 0.5063, 0.7381], ["Ta", 0.2228, 0.0366, 0.6782], ["O", 0.093, 0.4457, 0.6368], ["Sm", 0.034, 0.723, 0.7508], ["O", 0.8975, 0.1903, 0.6687], ["Ta", 0.2311, 0.1413, 0.5537], ["O", 0.1284, 0.7429, 0.6562], ["O", 0.9204, 0.626, 0.9418], ["Ta", 0.0425, 0.7254, 0.5332], ["O", 0.3649, 0.345, 0.5054], ["O", 0.4602, 0.8572, 0.7096], ["O", 0.4818, 0.9722, 0.5991], ["O", 0.8682, 0.3822, 0.8067], ["O", 0.8831, 0.4136, 0.9664], ["Sm", 0.3319, 0.8662, 0.5767], ["Sm", 0.7187, 0.1556, 0.7008], ["Ta", 0.4253, 0.3918, 0.556], ["O", 0.3628, 0.9018, 0.9741], ["O", 0.4164, 0.8859, 0.7906], ["O", 0.8345, 0.6368, 0.7573], ["O", 0.3663, 0.4064, 0.757], ["O", 0.6633, 0.6593, 0.5032], ["O", 0.2068, 0.4784, 0.8006], ["Sm", 0.7269, 0.4667, 0.7743], ["Sm", 0.0464, 0.8211, 0.8613], ["O", 0.3561, 0.7265, 0.6222], ["O", 0.2881, 0.5743, 0.6894], ["O", 0.5972, 0.8755, 0.9336], ["Ta", 0.5336, 0.6325, 0.9119], ["Sm", 0.574, 0.8621, 0.6515], ["O", 0.7097, 0.3569, 0.8901], ["O", 0.1825, 0.1364, 0.9686], ["O", 0.3937, 0.3187, 0.8669], ["O", 0.3174, 0.1059, 0.5055], ["Ta", 0.9917, 0.8209, 0.6414], ["O", 0.1175, 0.8056, 0.925], ["O", 0.6018, 0.4645, 0.719], ["O", 0.9457, 0.8427, 0.4964], ["O", 0.0978, 0.616, 0.572], ["O", 0.5894, 0.0394, 0.6747], ["O", 0.0777, 0.0047, 0.8459], ["O", 0.4429, 0.1796, 0.9497], ["Ta", 0.5658, 0.8234, 0.7576], ["Ta", 0.7394, 0.8527, 0.9079], ["Ta", 0.0129, 0.4824, 0.9426], ["O", 0.9771, 0.4768, 0.8851], ["O", 0.6519, 0.6474, 0.641], ["Sm", 0.9473, 0.5041, 0.5875], ["O", 0.8905, 0.1285, 0.5821], ["O", 0.5107, 0.6811, 0.7736], ["O", 0.6567, 0.0927, 0.5817], ["Ta", 0.558, 0.337, 0.8626], ["O", 0.0886, 0.1881, 0.5878], ["O", 0.7685, 0.5733, 0.833], ["O", 0.2099, 0.7883, 0.5263], ["O", 0.693, 0.1052, 0.9501], ["O", 0.5454, 0.2168, 0.7336], ["Sm", 0.3102, 0.813, 0.9138], ["O", 0.001, 0.663, 0.8185], ["O", 0.0249, 0.8396, 0.5781], ["O", 0.5447, 0.3047, 0.5769], ["O", 0.1246, 0.5792, 0.9715], ["O", 0.4276, 0.6994, 0.873], ["Sm", 0.5252, 0.0465, 0.9162], ["O", 0.8309, 0.0987, 0.7542], ["Sm", 0.2242, 0.5916, 0.621], ["O", 0.8855, 0.7055, 0.6248], ["O", 0.6694, 0.8002, 0.7118], ["O", 0.1142, 0.3537, 0.9431], ["Sm", 0.9876, 0.3813, 0.6902], ["O", 0.6542, 0.5646, 0.9532], ["Ta", 0.9791, 0.2464, 0.5407], ["O", 0.697, 0.8029, 0.8019], ["Sm", 0.2746, 0.2952, 0.8137], ["O", 0.7837, 0.3093, 0.7393], ["Sm", 0.3525, 0.7169, 0.8078], ["O", 0.6552, 0.8408, 0.5871], ["O", 0.1393, 0.243, 0.5158], ["Sm", 0.7949, 0.6764, 0.6868], ["O", 0.2066, 0.0003, 0.5734], ["O", 0.3342, 0.2122, 0.5913], ["Sm", 0.2847, 0.9955, 0.8297], ["Sm", 0.0254, 0.4739, 0.8178], ["O", 0.3385, 0.1382, 0.7887], ["O", 0.4692, 0.91, 0.5209], ["Sm", 0.2863, 0.2594, 0.9284], ["O", 0.223, 0.6905, 0.7539], ["Sm", 0.782, 0.5324, 0.9001], ["O", 0.8228, 0.251, 0.5174], ["O", 0.6109, 0.9857, 0.7672], ["O", 0.015, 0.2685, 0.7457], ["O", 0.2925, 0.9271, 0.6465], ["O", 0.9212, 0.3253, 0.5907], ["Ta", 0.9871, 0.108, 0.6333], ["Sm", 0.7395, 0.2651, 0.5814], ["O", 0.0938, 0.6419, 0.4825], ["O", 0.3526, 0.3829, 0.9765], ["Sm", 0.6681, 0.459, 0.6494], ["O", 0.4316, 0.6828, 0.9538], ["O", 0.6013, 0.0974, 0.4998], ["O", 0.8871, 0.1479, 0.8334], ["O", 0.6697, 0.7022, 0.8921], ["Ta", 0.8282, 0.7128, 0.812], ["Sm", 0.3008, 0.7722, 0.6897], ["O", 0.2416, 0.9651, 0.7291], ["O", 0.4991, 0.5215, 0.5384], ["Sm", 0.5063, 0.1528, 0.6272]]}, "structure_after_r2scan": {"lattice_angstrom": [[11.81, 0.0, 0.0], [0.0, 11.81, 0.0], [0.0, 0.0, 31.729]], "sites_fractional": [["In", 0.0405, 0.0061, 0.465], ["In", 0.2397, 0.2478, 0.4612], ["In", 0.993, 0.4948, 0.4662], ["In", 0.2327, 0.7347, 0.4622], ["In", 0.4991, 0.0018, 0.4561], ["In", 0.7236, 0.2007, 0.4629], ["In", 0.5325, 0.5338, 0.4717], ["In", 0.7647, 0.7605, 0.4729], ["P", 0.1176, 0.3753, 0.4176], ["P", 0.3744, 0.1305, 0.4144], ["P", 0.1363, 0.8754, 0.4137], ["P", 0.3801, 0.6214, 0.4226], ["P", 0.6265, 0.3729, 0.4257], ["P", 0.8813, 0.1099, 0.4193], ["P", 0.6315, 0.8677, 0.4181], ["P", 0.8682, 0.6242, 0.4209], ["In", 0.9941, 0.2456, 0.3723], ["In", 0.2554, 0.0039, 0.3692], ["In", 0.9958, 0.7465, 0.3734], ["In", 0.2506, 0.4998, 0.373], ["In", 0.5046, 0.2566, 0.3728], ["In", 0.7492, 0.9957, 0.3715], ["In", 0.5007, 0.7498, 0.3728], ["In", 0.7473, 0.4973, 0.3742], ["P", 0.125, 0.125, 0.3257], ["P", 0.375, 0.375, 0.3257], ["P", 0.125, 0.625, 0.3257], ["P", 0.375, 0.875, 0.3257], ["P", 0.625, 0.125, 0.3257], ["P", 0.875, 0.375, 0.3257], ["P", 0.625, 0.625, 0.3257], ["P", 0.875, 0.875, 0.3257], ["In", 0.0, 0.0, 0.2792], ["In", 0.25, 0.25, 0.2792], ["In", 0.0, 0.5, 0.2792], ["In", 0.25, 0.75, 0.2792], ["In", 0.5, 0.0, 0.2792], ["In", 0.75, 0.25, 0.2792], ["In", 0.5, 0.5, 0.2792], ["In", 0.75, 0.75, 0.2792], ["P", 0.125, 0.375, 0.2326], ["P", 0.375, 0.125, 0.2326], ["P", 0.125, 0.875, 0.2326], ["P", 0.375, 0.625, 0.2326], ["P", 0.625, 0.375, 0.2326], ["P", 0.875, 0.125, 0.2326], ["P", 0.625, 0.875, 0.2326], ["P", 0.875, 0.625, 0.2326], ["In", 0.0, 0.25, 0.1861], ["In", 0.25, 0.0, 0.1861], ["In", 0.0, 0.75, 0.1861], ["In", 0.25, 0.5, 0.1861], ["In", 0.5, 0.25, 0.1861], ["In", 0.75, 0.0, 0.1861], ["In", 0.5, 0.75, 0.1861], ["In", 0.75, 0.5, 0.1861], ["P", 0.125, 0.125, 0.1396], ["P", 0.375, 0.375, 0.1396], ["P", 0.125, 0.625, 0.1396], ["P", 0.375, 0.875, 0.1396], ["P", 0.625, 0.125, 0.1396], ["P", 0.875, 0.375, 0.1396], ["P", 0.625, 0.625, 0.1396], ["P", 0.875, 0.875, 0.1396], ["In", 0.0014, 0.9986, 0.0915], ["In", 0.2467, 0.2524, 0.094], ["In", 0.9976, 0.5013, 0.0922], ["In", 0.245, 0.7535, 0.0942], ["In", 0.4991, 0.0035, 0.0943], ["In", 0.7551, 0.2459, 0.0909], ["In", 0.4989, 0.5016, 0.094], ["In", 0.7526, 0.7494, 0.0935], ["P", 0.1125, 0.3637, 0.0477], ["P", 0.3819, 0.1352, 0.0494], ["P", 0.1201, 0.8695, 0.0436], ["P", 0.3774, 0.6353, 0.0503], ["P", 0.6235, 0.3738, 0.0457], ["P", 0.8875, 0.1261, 0.0394], ["P", 0.6264, 0.8781, 0.0481], ["P", 0.8862, 0.642, 0.0444], ["In", 0.0324, 0.2205, 0.9865], ["In", 0.2518, 0.0079, 0.0074], ["In", 0.0255, 0.737, 0.9853], ["In", 0.2506, 0.498, 0.0116], ["In", 0.4758, 0.2797, 0.9992], ["In", 0.7537, 0.9938, 0.0008], ["In", 0.4778, 0.7886, 0.0022], ["In", 0.7438, 0.5179, 0.0088], ["O", 0.642, 0.2585, 0.6469], ["Ta", 0.8779, 0.2263, 0.7815], ["Sm", 0.7441, 0.9696, 0.8073], ["O", 0.8702, 0.9572, 0.624], ["Sm", 0.6905, 0.665, 0.567], ["O", 0.5736, 0.1655, 0.8685], ["O", 0.0311, 0.2561, 0.8249], ["O", 0.1816, 0.1637, 0.8703], ["O", 0.8769, 0.8387, 0.7843], ["O", 0.7158, 0.894, 0.5175], ["O", 0.353, 0.9642, 0.8863], ["O", 0.1582, 0.3649, 0.7081], ["O", 0.6808, 0.9696, 0.8812], ["O", 0.954, 0.1637, 0.919], ["Sm", 0.4207, 0.0433, 0.7378], ["O", 0.023, 0.5258, 0.7375], ["Ta", 0.0219, 0.1344, 0.8661], ["O", 0.0028, 0.0958, 0.5202], ["Ta", 0.4533, 0.3564, 0.7187], ["O", 0.957, 0.4249, 0.5241], ["O", 0.2882, 0.4367, 0.5893], ["O", 0.5129, 0.4763, 0.8994], ["Ta", 0.5832, 0.962, 0.5488], ["O", 0.4116, 0.3504, 0.6628], ["O", 0.8727, 0.676, 0.5308], ["O", 0.0489, 0.9687, 0.6557], ["O", 0.8113, 0.8704, 0.9542], ["O", 0.2027, 0.7862, 0.8524], ["Sm", 0.7533, 0.1661, 0.9015], ["O", 0.7168, 0.4767, 0.5817], ["Sm", 0.2109, 0.3078, 0.6405], ["O", 0.8043, 0.4835, 0.6662], ["O", 0.3165, 0.1398, 0.678], ["O", 0.5642, 0.3702, 0.8185], ["O", 0.0917, 0.168, 0.6666], ["O", 0.904, 0.7952, 0.6938], ["O", 0.826, 0.8015, 0.865], ["Sm", 0.8738, 0.9615, 0.5495], ["Ta", 0.1875, 0.4979, 0.7366], ["Ta", 0.1925, 0.0326, 0.6788], ["O", 0.0694, 0.4487, 0.6362], ["Sm", 0.0053, 0.724, 0.7485], ["O", 0.8683, 0.1784, 0.6684], ["Ta", 0.1862, 0.1374, 0.5484], ["O", 0.0999, 0.7402, 0.6552], ["O", 0.9452, 0.6487, 0.9319], ["Ta", 0.0299, 0.7309, 0.5292], ["O", 0.363, 0.3153, 0.4994], ["O", 0.4296, 0.8529, 0.713], ["O", 0.4579, 0.9716, 0.5936], ["O", 0.8315, 0.3555, 0.814], ["O", 0.8692, 0.4412, 0.9661], ["Sm", 0.3054, 0.8685, 0.5758], ["Sm", 0.6924, 0.1474, 0.7018], ["Ta", 0.396, 0.377, 0.5514], ["O", 0.3751, 0.9167, 0.974], ["O", 0.3856, 0.8575, 0.793], ["O", 0.8064, 0.6245, 0.7568], ["O", 0.3382, 0.4052, 0.7553], ["O", 0.6397, 0.6514, 0.4976], ["O", 0.1748, 0.4728, 0.7997], ["Sm", 0.6959, 0.4519, 0.7768], ["Sm", 0.0219, 0.7921, 0.8767], ["O", 0.3495, 0.7311, 0.6254], ["O", 0.2624, 0.566, 0.689], ["O", 0.5693, 0.8325, 0.9383], ["Ta", 0.5202, 0.6256, 0.9167], ["Sm", 0.5296, 0.8381, 0.6492], ["O", 0.6815, 0.3394, 0.9002], ["O", 0.1772, 0.1311, 0.9701], ["O", 0.3639, 0.3173, 0.8652], ["O", 0.214, 0.0866, 0.4916], ["Ta", 0.9641, 0.8179, 0.6382], ["O", 0.1167, 0.8161, 0.9375], ["O", 0.5734, 0.457, 0.717], ["O", 0.9605, 0.8601, 0.4941], ["O", 0.0719, 0.6216, 0.5702], ["O", 0.5529, 0.0329, 0.6751], ["O", 0.0518, 0.9813, 0.853], ["O", 0.4514, 0.208, 0.9397], ["Ta", 0.5331, 0.8056, 0.76], ["Ta", 0.7143, 0.8341, 0.91], ["Ta", 0.0064, 0.4915, 0.9427], ["O", 0.9682, 0.4699, 0.886], ["O", 0.6145, 0.6493, 0.6369], ["Sm", 0.9175, 0.5145, 0.5917], ["O", 0.874, 0.1323, 0.5808], ["O", 0.483, 0.6587, 0.7726], ["O", 0.6344, 0.0908, 0.5777], ["Ta", 0.5281, 0.32, 0.8713], ["O", 0.0713, 0.1971, 0.5908], ["O", 0.7734, 0.5591, 0.8337], ["O", 0.1954, 0.7901, 0.5228], ["O", 0.6703, 0.0915, 0.9579], ["O", 0.5181, 0.2191, 0.7334], ["Sm", 0.2998, 0.8032, 0.918], ["O", 0.9744, 0.6663, 0.8189], ["O", 0.009, 0.8374, 0.5769], ["O", 0.5215, 0.3182, 0.5798], ["O", 0.1224, 0.5782, 0.9743], ["O", 0.4188, 0.6851, 0.8757], ["Sm", 0.5046, 0.0298, 0.9202], ["O", 0.8034, 0.0942, 0.7593], ["Sm", 0.2059, 0.5903, 0.6188], ["O", 0.8565, 0.7032, 0.6197], ["O", 0.63, 0.7821, 0.7125], ["O", 0.098, 0.3564, 0.9456], ["Sm", 0.9499, 0.3671, 0.6897], ["O", 0.647, 0.5765, 0.9592], ["Ta", 0.9638, 0.2637, 0.5425], ["O", 0.6601, 0.7832, 0.8039], ["Sm", 0.2398, 0.2821, 0.8116], ["O", 0.7796, 0.3081, 0.7394], ["Sm", 0.3243, 0.6797, 0.8116], ["O", 0.6254, 0.8407, 0.586], ["O", 0.1199, 0.278, 0.5194], ["Sm", 0.7625, 0.6648, 0.6844], ["O", 0.1768, 0.0023, 0.5753], ["O", 0.3103, 0.2088, 0.5787], ["Sm", 0.2543, 0.9734, 0.829], ["Sm", 0.9851, 0.4731, 0.8157], ["O", 0.3087, 0.1231, 0.7881], ["O", 0.4547, 0.9217, 0.5137], ["Sm", 0.2696, 0.2612, 0.9277], ["O", 0.1942, 0.6782, 0.7545], ["Sm", 0.7626, 0.5103, 0.9023], ["O", 0.8176, 0.2492, 0.5147], ["O", 0.5808, 0.9708, 0.7691], ["O", 0.9962, 0.2566, 0.7471], ["O", 0.272, 0.9288, 0.6475], ["O", 0.9005, 0.329, 0.5932], ["Ta", 0.9616, 0.1036, 0.6322], ["Sm", 0.7175, 0.2655, 0.5787], ["O", 0.087, 0.6393, 0.4808], ["O", 0.3441, 0.3832, 0.9779], ["Sm", 0.6128, 0.4548, 0.6409], ["O", 0.4124, 0.6699, 0.9579], ["O", 0.6091, 0.0948, 0.4939], ["O", 0.8625, 0.1233, 0.839], ["O", 0.6602, 0.682, 0.8905], ["Ta", 0.802, 0.7074, 0.8101], ["Sm", 0.2703, 0.7682, 0.6939], ["O", 0.2058, 0.9557, 0.7292], ["O", 0.4627, 0.51, 0.5318], ["Sm", 0.478, 0.1486, 0.6252]]}, "definitions": "The barrier for holes is the channel's valence edge less the insulator's, and that for electrons is the insulator's conduction edge less the channel's. By our own rule, the glass's valence edge passes over one filled level for every 20 anions, which in oxides usually puts it 0.2 to 0.7 eV under the highest, and with nitrogen can put it further. Its conduction edge passes over up to as many empty levels that are spread over fewer than ten atoms.", "run_times": ["r²SCAN and HSE06 on the channel's crystal in our DFT code (8 atoms): 28 s on 16 vCPUs (AMD EPYC).", "melt, quench and vibrations of the glass with PET-MAD, 6 runs (93 atoms): 1,386 to 1,501 s each on 4 vCPUs (AMD EPYC).", "r²SCAN relaxation of the glass in our DFT code, 6 runs (93 atoms): 155 to 933 s each on 16 vCPUs (AMD EPYC, Intel Xeon).", "levels of the glass in our DFT code, once with HSE06 and twice with dielectric-dependent PBE0, 6 runs (93 atoms): 198 to 243 s each on 16 vCPUs (AMD EPYC).", "melt and quench of the insulator on the channel with PET-MAD, 10 runs (233 atoms): 555 to 1,414 s each on 16 vCPUs (AMD EPYC, Intel Xeon).", "r²SCAN relaxation of the stack in our DFT code, 10 runs (233 atoms): 257 to 367 s each on 16 vCPUs (AMD EPYC)."]}